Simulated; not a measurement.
{"formula": "MgMnVF6", "space_group": "P4_2nm", "property": "electric field gradients and quadrupole couplings", "method": {"name": "r²SCAN+U (U = 1.7 eV on Mn and 1 eV on V)", "program": "dft", "known_error": "In our tests on 74 crystals, none a known magnet or with a U, 83 quadrupole couplings lay typically 10% from the measured ones, but small ones can be far off, and in four salts with nearly degenerate d orbitals Fe's Mössbauer splittings were mostly 1.6 to 3 times too large."}, "notes": ["The gradients are for atoms at rest. Vzz is the tensor's principal value of largest size. A coupling is the size of eQVzz/h, for the isotope's tabulated quadrupole moment Q (Stone, IAEA, INDC(NDS)-0833, 2021). A site's number counts its element's sites in the structure's order.", "The gradients are those of the magnetic state, whose order, uneven filling of the orbitals or slight distortion can give a site a gradient or an asymmetry that the structure's symmetry forbids. Where it makes a site's atoms differ, the largest is given. An NQR line leaves out the hyperfine field of that order, which would split it.", "The remaining notes are on the crystal's structure and ground state.", "In our tests on five chlorides and bromides, the gap in r²SCAN with a U was up to 1.5 eV too narrow. We have tested no fluoride, whose gap may be several eV too narrow.", "r²SCAN+U can choose the wrong magnetic order, or give one to a crystal that really has none."], "caution": "Some of these results are doubtful; see the notes after them.", "structure": {"cell": {"a": 4.783, "c": 9.566}, "sites": [["Mg", "2a", 0, 0, 0], ["Mn", "2a", 0, 0, 0.3334], ["V", "2a", 0, 0, 0.6658], ["F", "4c", 0.1897, 0.1897, 0.8395], ["F", "4c", 0.1932, 0.1932, 0.1576], ["F", "4c", 0.2057, 0.2057, 0.5018]], "relaxed_in": "r²SCAN+U (U = 1.7 eV on Mn and 1 eV on V)", "starting_structure": "a calculated one from the Alexandria database"}, "values": {"sites": {"Mg": {"Vzz_1e21_V_per_m2": 0.64, "asymmetry": 0.39, "isotope": "25Mg", "quadrupole_coupling_size_MHz": 3.09, "highest_NQR_line_MHz": 0.901}, "Mn": {"Vzz_1e21_V_per_m2": 2.48, "asymmetry": 0.08, "isotope": "55Mn", "quadrupole_coupling_size_MHz": 19.8, "highest_NQR_line_MHz": 5.94}, "V": {"Vzz_1e21_V_per_m2": 1.26, "asymmetry": 0.86, "Vzz_axis": "at right angles to c", "isotope": "51V", "quadrupole_coupling_size_MHz": 1.59, "highest_NQR_line_MHz": 0.313}, "F1": {"Vzz_1e21_V_per_m2": -5.46, "asymmetry": 0.34}, "F2": {"Vzz_1e21_V_per_m2": -5.66, "asymmetry": 0.48}, "F3": {"Vzz_1e21_V_per_m2": -5.94, "asymmetry": 0.35}}}, "ground_state": {"method": "r²SCAN+U", "program": "dft", "energy_above_hull_meV_per_atom": 5, "magnetic_order": "ferrimagnetic"}, "notes_on_the_results": {"notes": ["By Löwdin's projections, V's d orbitals hold 3.48 electrons, and dxy + dx²−y² − (dxz + dyz)/2 − dz² is −0.06, with z along the axis of Vzz. These counts move charge from anions to cations, so they compare only between sites with like neighbours, and to about 0.03 electron. A positive imbalance makes Vzz more positive, but uneven p orbitals, which aren't counted, often outweigh it.", "Where the asymmetry is near 1, Vzz's sign and axis say little."]}, "run_times": {"this_property": ["r²SCAN+U single point with electric field gradients (18 atoms, 200 k-points, spin-polarised): 37 s on 16 vCPUs (AMD EPYC).", "r²SCAN+U single point (18 atoms, 200 k-points, spin-polarised): 35 s on 16 vCPUs (AMD EPYC).", "Together these used 19 vCPU-minutes."]}}